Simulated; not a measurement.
{"formula": "KAg3Po2", "space_group": "C2/m", "property": "electric field gradients and quadrupole couplings", "method": {"name": "r²SCAN+rVV10", "program": "dft", "known_error": "In our tests on 74 crystals, 83 quadrupole couplings of various elements lay typically 10% from the measured ones, and within 25% four times in five, though small ones can be far off."}, "notes": ["The gradients are for atoms at rest. Vzz is the tensor's principal value of largest size. A coupling is the size of eQVzz/h, for the isotope's tabulated quadrupole moment Q (Stone, IAEA, INDC(NDS)-0833, 2021). A site's number counts its element's sites in the structure's order.", "Spin–orbit coupling is left out, which can move the gradients at and beside Po. In our tests it moved some heavy elements' by next to nothing, and Bi's in Bi₂Se₃ by over half.", "We haven't compared a gradient at Po1 and Po2 with measurement, so the known error doesn't cover it.", "The remaining notes are on the crystal's structure and ground state.", "Rough estimates, from structures that learned potentials relaxed, put some other structures of this formula higher, and DFT didn't calculate them.", "Nearly all the compounds of Po from which the hull is built are copies of like elements' compounds, so a missing competing phase is likelier than usual."], "caution": "The crystal's structure or ground state is in some doubt; see the notes after the results.", "structure": {"cell": {"a": 17.658, "b": 4.617, "c": 9.163, "beta": 113.4}, "sites": [["K", "4i", 0.1343, 0, 0.0486], ["Ag", "4i", 0.059, 0, 0.4175], ["Ag", "4i", 0.3053, 0, 0.5293], ["Ag", "4i", 0.4167, 0, 0.3799], ["Po", "4i", 0.2064, 0, 0.7169], ["Po", "4i", 0.4788, 0, 0.7886]], "relaxed_in": "r²SCAN+rVV10", "starting_structure": "a guess, made by putting other elements into another crystal's structure, with its cell estimated from like compounds, by learned potentials and a fit to DFT's volumes"}, "values": {"sites": {"K": {"Vzz_1e21_V_per_m2": -0.45, "asymmetry": 0.62, "Vzz_axis": "at 42° to its shortest bond (to Po)", "isotope": "39K", "quadrupole_coupling_size_MHz": 0.655, "highest_NQR_line_MHz": 0.348}, "Ag1": {"Vzz_1e21_V_per_m2": 9.39, "asymmetry": 0.25}, "Ag2": {"Vzz_1e21_V_per_m2": -4.1, "asymmetry": 0.46}, "Ag3": {"Vzz_1e21_V_per_m2": -4.9, "asymmetry": 0.8}, "Po1": {"Vzz_1e21_V_per_m2": 18.6, "asymmetry": 0.26}, "Po2": {"Vzz_1e21_V_per_m2": 57.1, "asymmetry": 0.14}}}, "ground_state": {"method": "r²SCAN+rVV10", "program": "dft", "energy_above_hull_meV_per_atom": 10, "magnetic_order": "none"}, "notes_on_the_results": {"notes": ["At Ag1, Ag2, Ag3, Po1 and Po2, a coarser mesh of k-points may change the gradient by up to a quarter, or by 0.04 × 10²¹ V/m² where it is small.", "The remaining notes are on the crystal's structure and ground state.", "The ground state's bands, in r²SCAN+rVV10, touch or overlap only slightly, and that functional can close a real gap."]}, "run_times": {"this_property": ["r²SCAN+rVV10 single point with electric field gradients, 2 runs (12 atoms): 35 s (288 k-points) and 65 s (588 k-points) on 16 vCPUs (Intel Xeon)."]}}